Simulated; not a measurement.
{"formula": "Nd3VO4Se3", "space_group": "Pm", "property": "effective masses", "method": {"name": "r²SCAN without spin–orbit coupling or phonons, as the bare bands' conductivity masses, averaged over each edge's carriers at 300 K", "program": "Our DFT code and BoltzTraP2 26.3.1", "known_error": "We have no test on magnets or on bands as narrow as its holes', whose masses depend strongly on the functional, and whose real carriers often hop as small polarons."}, "notes": ["A carrier's mass is the harmonic mean over directions.", "The distance to the next band is the least at one k-point, among the states within 0.1 eV of the edge.", "A density-of-states mass is that of one band with both spins which would hold as many carriers.", "Real 4f levels, which are left out, can lie within the gap, and then take the place of a band edge.", "The moments are held in their order, which a real crystal may have lost at 300 K. Another order, even of nearly the same energy, can halve or double a heavy mass.", "Values are capped at 50 mₑ. A heavier mass is only rough, and the interpolation's noise can make it far too light.", "Coordinates of k are in the reciprocal axes of the conventional cell.", "The remaining notes are on the crystal's structure and ground state.", "Nd is calculated as trivalent, with its 4f electrons held in the core, so their moment and levels are left out. Its PAW file is pslibrary's, regenerated with an added f projector that was set by agreement with VASP.", "r²SCAN can choose the wrong magnetic order, or give one to a crystal that really has none."], "caution": "Some of these results are doubtful; see the notes after them.", "structure": {"cell": {"a": 4.048, "b": 8.251, "c": 6.637, "beta": 106.63}, "sites": [["Nd", "1a", 0, 0, 0], ["Nd", "2c", 0.3351, 0.2635, 0.6563], ["V", "1b", 0.9855, 0.5, 0.9497], ["O", "1a", 0.4035, 0, 0.802], ["O", "1b", 0.4187, 0.5, 0.8595], ["O", "2c", 0.9217, 0.2741, 0.8444], ["Se", "1b", 0.9683, 0.5, 0.3217], ["Se", "2c", 0.6642, 0.1505, 0.3118]], "relaxed_in": "r²SCAN", "starting_structure": "a calculated one from the Open Quantum Materials Database"}, "values": {"electron_mass_mₑ": 2.5, "electron_masses_by_direction_mₑ": {"at 13° from c": 1.2, "at 13° from the normal to the bc plane": 4.2, "along b": 7.7}, "electron_density_of_states_mass_mₑ": 2.4, "effective_density_of_conduction_states_at_300_K_per_cm3": 9.5e+19, "conduction_bottom_at": "zone-boundary point k = (0.5, 0, 0)", "distance_to_the_next_conduction_band_of_its_spin_eV": 0.02, "distance_to_the_conduction_bottom_of_the_other_spin_eV": 0.3, "hole_mass_mₑ": 5.5, "hole_masses_by_direction_mₑ": {"along a": 2.5, "along b": 7.8, "normal to the ab plane": "over 50"}, "hole_density_of_states_mass_mₑ": 5.3, "effective_density_of_valence_states_at_300_K_per_cm3": 3e+20, "valence_top_at": "zone-boundary point k = (0.5, 0.5, −0.5)", "distance_to_the_next_valence_band_of_its_spin_eV": 0.39, "distance_to_the_valence_top_of_the_other_spin_eV": 0.83}, "ground_state": {"method": "r²SCAN", "program": "our DFT code", "energy_above_hull_meV_per_atom": 135, "magnetic_order_without_4f_moments": "ferromagnetic", "kind_of_order_is_decided_in_this_method": false}, "notes_on_the_results": {"notes": ["Holes, whose edge lies at the zone-boundary point k = (0.5, 0.5, −0.5): 2.50 mₑ along a, 7.82 along b and 51 normal to the ab plane, with a harmonic mean of 5.48. Their density-of-states mass, that of one band with both spins which would hold as many carriers as all their valleys do, is 5.29 mₑ. At the edge's own wavevector, the next band of its spin lies 0.62 eV lower. Among the states within 0.1 eV of the edge, that vertical distance falls to about 0.39 eV. The other spin's edge lies about 0.83 eV lower.", "HSE06 puts the valence top at Γ, so the holes' masses may differ from these.", "The gap of these bands, 0.76 eV, is well under HSE06's, 1.93, but HSE06 can overstate the gaps of such compounds, so either may be the nearer.", "The remaining notes are on the crystal's structure and ground state.", "The crystal's relaxation began in space group Amm2 with 11 atoms in the primitive cell, and didn't keep that symmetry.", "The magnetic order is undecided, since the lowest states are too close to rank with confidence.", "Without a U, the gap in r²SCAN of a compound with moments on an open d shell can be several times too narrow."]}, "run_times": {"this_property": ["Our DFT code, r²SCAN single point with band energies, 6 runs (11 atoms, 216 k-points, spin-polarised): from 20 s (bands at 80 k-points) to 64 s (bands at 320 k-points) on 16 vCPUs, summing to 4.6 min.", "BoltzTraP2, band interpolation and Boltzmann transport (11 atoms, 5 bands, 597 irreducible k-points): 5 s on 4 vCPUs (Intel Xeon).", "Together these used 74 vCPU-minutes."]}}